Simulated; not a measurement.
{"formula": "Y2Pt8B", "space_group": "Amm2", "property": "plasma frequency and Fermi velocity", "method": {"name": "r²SCAN", "program": "The DFT code and BoltzTraP2 26.3.1", "known_error": "In our tests on 28 metals, its plasma frequencies missed the measured ones by 13% in the median and were mostly too high, most of all in the magnets Fe and FeSn, at 1.7 and 2.6 times the measured."}, "notes": ["BoltzTraP2 interpolated the bands from 1268 irreducible k-points. The sums over the Fermi surface are at 300 K, without spin–orbit coupling. The plasma frequency is Drude's, unscreened. All electrons are taken to have one mean free path λ, which isn't calculated. Correlations that make electrons heavier are left out."], "values": {"plasma_frequency_eV": 3.78, "rms_fermi_velocity_1e5_m_per_s": 4.79, "resistivity_times_mean_free_path_1e-16_ohm_m2": 17.6, "lowest_plasma_frequency_eV": 2.77, "highest_plasma_frequency_eV": 4.88, "resistivity_times_mean_free_path_along_best_axis_1e-16_ohm_m2": 11.1, "resistivity_times_mean_free_path_along_worst_axis_1e-16_ohm_m2": 31.4}, "structure": {"cell": {"a": 4.253, "b": 16.717, "c": 5.305}, "sites": [["Y", "4d", 0, 0.1189, 0], ["Pt", "2a", 0, 0, 0.4446], ["Pt", "2b", 0.5, 0, 0.8511], ["Pt", "4d", 0, 0.1976, 0.4974], ["Pt", "4e", 0.5, 0.1037, 0.4547], ["Pt", "4e", 0.5, 0.2434, 0.759], ["B", "2b", 0.5, 0, 0.2345]], "relaxed_in": "r²SCAN", "starting_structure": "a calculated one, made by putting other elements into a structure from the Materials Project or the Crystallography Open Database and relaxing it with the learned potential PET-OMat"}, "ground_state": {"method": "r²SCAN", "program": "dft", "energy_above_hull_meV_per_atom": 32, "magnetic_order": "none"}, "notes_on_the_results": {"notes": ["The plasma frequency is 4.88 eV along a, 3.36 along c and 2.77 along b, with a root mean square of 3.78. On their own k-mesh, these sums have 0.41 states per eV and atom at the Fermi level.", "The resistivity times λ is 11.1 × 10⁻¹⁶ Ω m² along a, 20.6 along c and 31.4 along b, with a harmonic mean of 17.6."]}, "run_times": {"this_property": ["r²SCAN single point with band energies, 8 runs (11 atoms, 240 k-points): from 13 s (bands at 79 k-points) to 32 s (bands at 634 k-points) on 16 vCPUs, summing to 3.6 min.", "BoltzTraP2, band interpolation and Boltzmann transport, 4 runs (11 atoms): from 3 s (5 bands, 79 irreducible k-points) to 9 s (6 bands, 1,268 irreducible k-points) on 4 vCPUs (AMD EPYC), summing to 20 s.", "Together these used 58 vCPU-minutes."]}}